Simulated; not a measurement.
{"formula": "CaRu(PO4)2", "space_group": "C2/m", "property": "relaxed structure and formation energy", "method": {"name": "r²SCAN", "program": "dft", "known_error": "On oxides and halides in our tests, it missed measured formation enthalpies by 0.07 eV per atom and volumes by 1% on average. Its competing phases and elements may have used one too. Put on one zero, their energies agreed within 0.13 meV per atom in nine of ten, but about one magnetic run in fifty ended in another state."}, "notes": ["A learned potential took the relaxation's first steps, and DFT finished it. No distortion of lower symmetry was looked for, except any that an order of spins or orbitals brings, so the crystal may be unstable against one.", "The hull is built from a list of measured and predicted phases of these elements, in the same method. Most of those were relaxed by a learned potential and then loosely by DFT, which in a few left the potential's cell as it was.", "In our tests the cohesive energies of 22 transition metals missed by 0.4 eV per atom on average, and a compound carries its elements' errors in proportion.", "A label such as O1 counts that element's sites, in the structure's order.", "Through its 6 O, Ca shares edges with 2 Ru, and corners with 6 P. Through its 6 O, Ru shares edges with 2 Ca, and corners with 6 P. Through its 4 O, P shares corners with 3 Ca and 3 Ru.", "The formation energy is relative to fcc Ca, hcp Ru, black P (measured enthalpies usually start from red P or else from white P, which lies higher) and O₂ molecules.", "Our list of phases has no other structure of this formula, so none was compared.", "Its gap is called direct or indirect in the zone of the magnetic cell, which is twice as large as the crystal's primitive cell and folds its bands.", "The calculation leaves out spin–orbit coupling, which is strong on Ru, and can change or remove the moments, and with them the order and any gap.", "r²SCAN can choose the wrong magnetic order, or give one to a crystal that really has none."], "caution": "Some of these results are doubtful; see the notes after them.", "structure": {"cell": {"a": 7.902, "b": 5.249, "c": 7.035, "beta": 92.2}, "sites": [["Ca", "2a", 0, 0, 0], ["Ru", "2c", 0, 0, 0.5], ["P", "4i", 0.3627, 0, 0.722], ["O", "4i", 0.243, 0, 0.5436], ["O", "4i", 0.2828, 0, 0.9115], ["O", "8j", 0.0243, 0.2564, 0.2899]], "relaxed_in": "r²SCAN", "before_relaxation": {"source": "a calculated one from the Open Quantum Materials Database", "space_group": "C2/m", "cell": {"a": 7.839, "b": 5.258, "c": 6.918, "beta": 92.36}, "sites": [["Ca", "2a", 0, 0, 0], ["Ru", "2c", 0, 0, 0.5], ["P", "4i", 0.3655, 0, 0.7271], ["O", "4i", 0.2475, 0, 0.5419], ["O", "4i", 0.2859, 0, 0.9213], ["O", "8j", 0.019, 0.2567, 0.285]]}}, "values": {"formation_energy_eV_per_atom": -2.323, "energy_above_hull_meV_per_atom": 17, "cohesive_energy_eV_per_atom": 5.48, "band_gap_eV": 0.85, "gap_is_direct": false, "least_direct_gap_eV": 0.9, "density_g_per_cm3": 3.77, "volume_Å3_per_atom": 12.15, "magnetic_order": "antiferromagnetic", "kind_of_order_is_decided_in_this_method": true, "net_moment_μB_per_formula_unit": 0.0, "dimensions_of_bonding": 3, "is_polar": false, "nearest_neighbours_Å": {"P–O": 1.5, "Ru–O": 1.93, "Ca–O": 2.34}, "neighbours": {"Ca": "6 O (2 at 2.34 and 4 at 2.45 Å) [4 more O at 3.18 Å]", "Ru": "6 O (2 at 1.93 and 4 at 2.01 Å) [RuO₆ octahedron, angles 84 to 96°]", "P": "4 O (1 at 1.50, 1 at 1.54 and 2 at 1.56 Å)", "O1": "1 P at 1.54 Å and 1 Ru at 1.93 Å (P–O–Ru 135°)", "O2": "1 P at 1.50 Å and 1 Ca at 2.34 Å", "O3": "1 P at 1.56 Å, 1 Ru at 2.01 Å (P–O–Ru 131°) and 1 Ca at 2.45 Å"}, "shortest_distances_of_other_pairs_Å": {"Ca–Ru": 3.52}, "lowest_mixture_of_other_formulas": [{"formula": "CaP2O6", "space_group": "Cc", "share_of_atoms": 0.75, "formation_energy_eV_per_atom": -2.721}, {"formula": "RuO2", "space_group": "P4_2/mnm", "share_of_atoms": 0.25, "formation_energy_eV_per_atom": -1.193, "structure_is_from": "the Materials Project"}], "energy_above_that_mixture_meV_per_atom": 17}, "notes_on_the_results": {"notes": ["Without a U, the gap in r²SCAN of a compound with moments on an open d shell can be several times too narrow."]}, "run_times": {"relaxation_and_ground_state": ["The learned potential PET-MAD, first guess at the structure, which DFT may not use (12 atoms): 13 s on 4 vCPUs (AMD EPYC).", "r²SCAN single point, 3 runs (12 atoms): from 7 s (128 k-points, light settings) to 11 s (128 k-points, spin-polarised, light settings) on 4 vCPUs (AMD EPYC), summing to 28 s.", "r²SCAN single point, 8 runs (spin-polarised): from 4 s (24 atoms, 64 k-points, light settings) to 21 s (24 atoms, 144 k-points) on 16 vCPUs (AMD EPYC), summing to 78 s.", "r²SCAN relaxation, 2 runs (spin-polarised): 12 s (12 atoms, 128 k-points, 7 steps) and 44 s (24 atoms, 144 k-points, 6 steps) on 16 vCPUs (AMD EPYC).", "r²SCAN single point with band energies, 2 runs (24 atoms, 144 k-points, spin-polarised): 29 s (bands at 29 k-points) and 59 s (bands at 249 k-points) on 16 vCPUs (AMD EPYC).", "Together these used 62 vCPU-minutes."]}}